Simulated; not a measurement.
{"formula": "Cs2KUBr6", "space_group": "Fm-3m", "property": "refractive index and optical absorption", "method": {"name": "r²SCAN+U by independent particles, moved to HSE06's gap, without excitons, local fields, phonons or spin–orbit coupling", "program": "dft", "known_error": "We have no test on magnets, and in our tests on 54 other crystals with direct gaps over 1.2 eV, it missed the refractive index measured below the gap by 3% on average."}, "notes": ["In a magnet one shift for all transitions is crude, and those within an ion's own shell, which colour many such crystals, are missing. With uranium, spin–orbit coupling could lower the edge by anything from almost nothing to about 1.2 eV, and no value from this spectrum is corrected for that. If p, d or f levels of uranium form a band edge, spin–orbit coupling mixes them, which can brighten a weak or forbidden transition, though not one that parity forbids. r²SCAN+U misplaces the f levels of uranium, so the transitions from or to them are unreliable.", "Spin–orbit coupling, which is left out, splits a partly filled f shell, and may change the gap and this spectrum markedly.", "The onsets share the error of HSE06's gap. We have no test on such magnets, and in our tests on four magnetic dioxides of actinides HSE06 missed the measured gap by 0.3 eV on average.", "The remaining notes are on the crystal's structure and ground state.", "The ground state's moments on uranium are the spins alone, without the orbital moments that spin–orbit coupling brings. The real moments on uranium, and their order, may be quite different, or they may vanish.", "In our tests on UO₂, CeO₂ and CeF₃, the gap in r²SCAN+U was about 1 to 3 eV too narrow (against the measured gaps in Chen and Kaltsoyannis, J. Phys. Chem. C 126, 11426, 2022; Lukens et al., Chemical Science, 2023; and Itoh et al., Journal of Luminescence, 2009).", "With spin–orbit coupling a gap in r²SCAN+U is usually too narrow, so it needn't be nearer the real one than the gap without.", "r²SCAN+U can choose the wrong magnetic order, or give one to a crystal that really has none."], "caution": "Some of these results are doubtful; see the notes after them.", "values": {"refractive_index_at_long_wavelengths": 1.7, "electronic_permittivity": 2.9, "refractive_index_at_589_nm": 1.75, "abbe_number": null, "onset_of_direct_absorption_at_1_per_μm_eV": 2.91, "onset_above_band_gap_eV": 0.23, "onset_of_direct_absorption_at_10_per_μm_eV": 3.18, "direct_absorption_at_589_nm_per_μm": 0, "efficiency_of_an_ideal_solar_cell_0.5_μm_thick_by_direct_absorption_percent": 4.4}, "structure": {"cell": {"a": 12.012}, "sites": [["Cs", "8c", 0.25, 0.25, 0.25], ["K", "4a", 0, 0, 0], ["U", "4b", 0.5, 0.5, 0.5], ["Br", "24e", 0.2589, 0, 0]], "relaxed_in": "r²SCAN+U (U = 1 eV on uranium)", "starting_structure": "a calculated one from the Alexandria database"}, "ground_state": {"method": "r²SCAN+U", "program": "dft", "energy_above_hull_meV_per_atom": 29, "magnetic_order": "ferromagnetic", "kind_of_order_is_decided_in_this_method": false}, "notes_on_the_results": {"notes": ["Every transition is moved up by 0.38 eV, which makes the least direct gap 2.70 eV, as in HSE06. The band gap in HSE06 is 2.68 eV, and without phonons nothing is absorbed between the two.", "The transition across r²SCAN+U's least direct gap, at Γ, is forbidden or nearly so: its Kane energy 2|p|²/m is under 0.01 eV. The first transition at that point whose mean Kane energy is 1 eV or more lies 2.90 eV higher.", "Up to 10 eV, the mean ε₂, smoothed by 0.1 eV, has peaks of 0.90 at 3.2 eV, 3.9 at 6.7 eV, 3.8 at 7.6 eV and 4.3 at 9.3 eV.", "The index rises by 0.0550 from 656 to 486 nm, for an Abbe number of 13.7, which doesn't count, since the crystal absorbs at or near those wavelengths.", "Sunlight (AM1.5G) offers 4.2 mA/cm² above the band gap of 2.68 eV, of which a film 500 nm thick on a mirror, with no reflection at its front, absorbs 2.0. With only the radiative loss of a perfect absorber with that gap, a film's efficiency would be 4.4%.", "The remaining notes are on the crystal's structure and ground state.", "The magnetic order is undecided, since the lowest states are too close to rank with confidence. The spins lie 8.5 Å or more apart and hardly couple, so they would be paramagnetic at all but the lowest temperatures."]}, "run_times": {"this_property": ["HSE06 single point with band energies, 2 runs (10 atoms, 16 k-points, bands at 2 k-points, spin-polarised): 80 to 98 s each on 16 vCPUs (Intel Xeon).", "PBEsol+U single point, 3 runs (10 atoms, 2×2×2 k-mesh, spin-polarised): 11 to 29 s each on 4 vCPUs (Intel Xeon), summing to 53 s.", "PBEsol+U search for the lowest filling of the orbitals (10 atoms, 2×2×2 k-mesh, spin-polarised, light settings): 1.9 min on 4 vCPUs (Intel Xeon).", "r²SCAN+U single point with independent-particle optics, 2 runs (10 atoms, 128 k-points, spin-polarised): 68 s (1 k-point for the optics, 35 empty bands) and 19 min (84 empty bands, k·p interpolation between the k-points) on 4 vCPUs (Intel Xeon).", "Together these used 2.3 vCPU-hours."]}}